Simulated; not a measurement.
{"formula": "Hf2Rh", "space_group": "I4/mmm", "property": "plasma frequency and Fermi velocity", "method": {"name": "r²SCAN", "program": "The DFT code and BoltzTraP2 26.3.1", "known_error": "In our tests on 28 metals, its plasma frequencies missed the measured ones by 13% in the median and were mostly too high, most of all in the magnets Fe and FeSn, at 1.7 and 2.6 times the measured."}, "notes": ["BoltzTraP2 interpolated the bands from 759 irreducible k-points. The sums over the Fermi surface are at 300 K, without spin–orbit coupling. The plasma frequency is Drude's, unscreened. All electrons are taken to have one mean free path λ, which isn't calculated. Correlations that make electrons heavier are left out."], "values": {"plasma_frequency_eV": 4.39, "rms_fermi_velocity_1e5_m_per_s": 4.48, "resistivity_times_mean_free_path_1e-16_ohm_m2": 12.4, "lowest_plasma_frequency_eV": 3.89, "highest_plasma_frequency_eV": 4.61, "resistivity_times_mean_free_path_along_best_axis_1e-16_ohm_m2": 11.2, "resistivity_times_mean_free_path_along_worst_axis_1e-16_ohm_m2": 15.6}, "structure": {"cell": {"a": 3.246, "c": 10.58}, "sites": [["Hf", "4e", 0, 0, 0.3445], ["Rh", "2a", 0, 0, 0]], "relaxed_in": "r²SCAN", "starting_structure": "a calculated one from the Alexandria database"}, "ground_state": {"method": "r²SCAN", "program": "dft", "energy_above_hull_meV_per_atom": 0, "magnetic_order": "none"}, "notes_on_the_results": {"notes": ["The plasma frequency is 4.61 eV in the ab plane and 3.89 along c, with a root mean square of 4.39. On their own k-mesh, these sums have 0.68 states per eV and atom at the Fermi level.", "The resistivity times λ is 11.2 × 10⁻¹⁶ Ω m² in the ab plane and 15.6 along c, with a harmonic mean of 12.4."]}, "run_times": {"this_property": ["r²SCAN single point with band energies, 5 runs (3 atoms, 800 k-points): from 9 s (bands at 117 k-points) to 15 s (bands at 759 k-points) on 4 vCPUs (AMD EPYC), summing to 65 s.", "BoltzTraP2, band interpolation and Boltzmann transport, 3 runs (3 atoms, 3 bands): from 5 s (117 irreducible k-points) to 7 s (759 irreducible k-points) on 4 vCPUs (AMD EPYC), summing to 18 s.", "Together these used 5.5 vCPU-minutes."]}}